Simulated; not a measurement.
{"formula": "BiO2", "space_group": "Pmc2_1", "property": "spin–orbit splittings at the band edges", "method": {"name": "r²SCAN with spin–orbit coupling", "program": "dft", "known_error": "In our tests on 11 semiconductors with no atom heavier than tellurium, r²SCAN's split-off energies were typically 5% under the measured ones (in Carrier and Wei, arXiv:cond-mat/0403409), while its gaps are usually too narrow, and its spin splittings have had only one test against measurement (Sakano et al., arXiv:1205.3005)."}, "notes": ["The bands, and so the gap, were made self-consistent with spin–orbit coupling, with no atom moved.", "Coordinates of k are in the reciprocal axes of the conventional cell."], "caution": "Some of these results are doubtful; see the notes after them.", "values": {"r²SCAN_gap_without_the_coupling_eV": 1.07, "r²SCAN_gap_with_the_coupling_eV": 0.99, "valence_top_at": "near k = (0.5, 0.09, 0)", "conduction_bottom_at": "near k = (0.01, 0.5, 0)", "valence_spin_splitting_meV": 1, "valence_spin_splitting_coefficient_α_eV_Å": "under 0.05", "conduction_spin_splitting_meV": 7, "conduction_spin_splitting_coefficient_α_eV_Å": 0.23}, "measured": ["Measured on BiO2 (C2/c): band gap 2.0 eV (powder).", "Measured on Bi2O4 (monoclinic, C2/c): optical gap 2.0 eV (powder, UV-Vis diffuse reflectance)."], "structure": {"cell": {"a": 3.413, "b": 11.507, "c": 10.723}, "sites": [["Bi", "2a", 0, 0.1807, 0], ["Bi", "2a", 0, 0.3056, 0.4818], ["Bi", "2b", 0.5, 0.0928, 0.6482], ["Bi", "2b", 0.5, 0.399, 0.1583], ["O", "2a", 0, -0.0089, 0.5463], ["O", "2a", 0, 0.2234, 0.6569], ["O", "2a", 0, 0.3621, 1.0216], ["O", "2a", 0, 0.352, 0.2985], ["O", "2b", 0.5, 0.1675, 0.8791], ["O", "2b", 0.5, 0.2077, 0.1286], ["O", "2b", 0.5, 0.1847, 0.4634], ["O", "2b", 0.5, 0.4125, 0.5272]], "relaxed_in": "r²SCAN", "starting_structure": "a calculated one from the Materials Project"}, "ground_state": {"method": "r²SCAN", "program": "dft", "energy_above_hull_meV_per_atom": 136, "magnetic_order": "none"}, "notes_on_the_results": {"notes": ["r²SCAN's gap with the coupling, 0.99 eV, is well under HSE06's with spin–orbit coupling, 1.66, which can make the spin splittings many times too large.", "Without the coupling, neither edge is a threefold level that lies clear of the other bands, so no split-off energy is given.", "Spins at the valence edge: the band's two branches lie within 1 meV of each other. Near the zone-boundary point k = (0.5, 0, 0) they have no splitting that is linear in k, or one with a coefficient under 0.05 eV Å.", "Spins at the conduction edge: the band's two branches lie 6.7 meV apart. The edge lies 0.014 Å⁻¹ from the zone-boundary point k = (0, 0.5, 0), where time reversal makes them meet, and 1.8 meV lower than the band there. Near that point they part by 2αk, with a linear coefficient α of 0.23 eV Å along [1 0 0], 0.11 along [0 1 0], and next to nothing at right angles to both. The spins circle round the point at right angles to k, in Rashba's pattern. Their component along any one axis makes up at most 56% of their squared length, with each direction of k weighted by its splitting squared.", "The remaining notes are on the crystal's structure and ground state.", "The crystal's relaxation moved far from the starting structure.", "The crystal lies 136 meV per atom above another structure of this formula, a measured one (COD 9009765) in space group C2/c.", "At its size, the gap in r²SCAN is typically 20 to 40% too narrow, by our tests, and can be under half the real one."]}, "run_times": {"this_property": ["r²SCAN+SOC single point with band energies (24 atoms, 24 k-points, with a search for the band edges): 16 min on 16 vCPUs (AMD EPYC)."]}}